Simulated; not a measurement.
{"formula": "HfZr2Ni4Bi2Sb2", "space_group": "I-42m", "property": "band gap under pressure", "method": {"name": "r²SCAN, from cells of slightly less and more volume with the shape and atoms relaxed, at 0 K", "program": "dft", "known_error": "In our tests of r²SCAN on nine mostly stiff crystals without moments, the gap's dE/d ln V was on average 1.0 eV from the measured one and its dE/dP 7 meV per GPa, though a soft crystal's error per GPa can be many times that."}, "notes": ["The slopes leave out spin–orbit coupling, which can change them.", "The remaining notes are on the crystal's structure and ground state.", "Without spin–orbit coupling, the gap in r²SCAN of a compound of Pb, Bi or Po can be far wider than the real one, as it is in PbTe and Bi₂Te₃."], "caution": "Some of these results are doubtful; see the notes after them.", "values": {"gap_slope_with_pressure_meV_per_GPa": 12.7, "gap_slope_with_log_volume_eV": -1.41, "least_direct_gap_slope_with_log_volume_eV": null, "hydrostatic_bulk_modulus_GPa": 111}, "structure": {"cell": {"a": 6.109, "c": 12.193}, "sites": [["Hf", "2a", 0, 0, 0], ["Zr", "4d", 0, 0.5, 0.25], ["Ni", "8i", 0.2371, 0.2371, 0.1327], ["Bi", "4c", 0, 0.5, 0], ["Sb", "4e", 0, 0, 0.2616]], "relaxed_in": "r²SCAN", "starting_structure": "a calculated one from the Open Quantum Materials Database"}, "ground_state": {"method": "r²SCAN", "program": "dft", "energy_above_hull_meV_per_atom": 0, "band_gap_eV": 0.5, "band_gap_with_spin_orbit_eV": 0.49, "magnetic_order": "none"}, "notes_on_the_results": {"notes": ["With 2% less and more volume (steps of 0.02 in ln V), and the shape and atoms relaxed, the pressure changes by +2.33 and −2.12 GPa, which is a bulk modulus of 111 GPa. Each 1% of volume changes a by 0.32% and c by 0.35%.", "The r²SCAN gap changes by +27 meV when squeezed and by −29 meV when stretched, so dE/d ln V is −1.41 eV and dE/dP is 12.7 meV per GPa.", "The least direct gap changes by +4 meV when squeezed and by −29 meV when stretched. Those make no single slope. The squeezed side alone gives a dE/d ln V of −0.20 eV and the stretched side −1.47, and neither counts as a result."]}, "run_times": {"this_property": ["r²SCAN relaxation in a fixed cell, 5 runs (11 atoms, 200 k-points): from 13 s (1 step) to 34 s (2 steps) on 16 vCPUs, summing to 1.7 min.", "r²SCAN single point with band energies, 3 runs (11 atoms, 5×5×5 k-mesh, bands at 33 k-points): 33 to 35 s each on 4 vCPUs (AMD EPYC), summing to 1.7 min.", "Together these used 34 vCPU-minutes."]}}